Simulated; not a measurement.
{"formula": "CoScCl6", "space_group": "C2", "property": "refractive index and optical absorption", "method": {"name": "r²SCAN+U+rVV10 by independent particles, moved to HSE06's gap, without excitons, local fields, phonons or spin–orbit coupling", "program": "dft"}, "notes": ["Local fields would lower the index and the absorption most for light polarised perpendicular to its layers. In our tests on four layered semiconductors, that index less the one within the layers was 0.2 to 0.6 too high, so a large birefringence may be half the real one, and a small one many times too small or of the wrong sign.", "The onsets share the error of HSE06's gap. In our tests on eight compounds of Cr, Fe, Co or Ni without moments, HSE06's gap was always wider than the measured one, by 0.5 to 2.3 eV, about as much as it lay above plain r²SCAN's.", "Coordinates of k are in the reciprocal axes of the conventional cell.", "The remaining notes are on the crystal's structure and ground state.", "In a compound of low-spin Fe, Co or Ni without moments, the gap in r²SCAN+U+rVV10 can be too wide as well as too narrow."], "caution": "Some of these results are doubtful; see the notes after them.", "values": {"refractive_index_at_long_wavelengths": 2.01, "electronic_permittivity": 4.02, "refractive_index_at_589_nm": 2.09, "refractive_index_at_589_nm_by_polarisation": {"perpendicular to the ab plane": 2.03, "along a": 2.12, "along b": 2.12}, "birefringence_at_long_wavelengths": 0.073, "birefringence_at_589_nm": 0.089, "abbe_number": 14, "onset_of_direct_absorption_at_1_per_μm_eV": 3.6, "onset_above_band_gap_eV": 0.18, "onset_of_direct_absorption_at_10_per_μm_eV": 3.7, "direct_absorption_at_589_nm_per_μm": 0, "efficiency_of_an_ideal_solar_cell_0.5_μm_thick_by_direct_absorption_percent": 0.8}, "structure": {"cell": {"a": 6.061, "b": 10.476, "c": 6.095, "beta": 108.96}, "sites": [["Co", "2a", 0, 0, 0], ["Sc", "2a", 0, 0.667, 0], ["Cl", "4c", 0.2205, 0.8469, 0.2342], ["Cl", "4c", 0.2286, 0.0032, 0.7712], ["Cl", "4c", 0.2318, 0.15, 0.2319]], "relaxed_in": "r²SCAN+U+rVV10 (U = 2.3 eV on Co)", "starting_structure": "a calculated one from the Open Quantum Materials Database"}, "ground_state": {"method": "r²SCAN+U+rVV10", "program": "dft", "energy_above_hull_meV_per_atom": 69, "magnetic_order": "none"}, "notes_on_the_results": {"notes": ["The shift to HSE06's gap, of 1.11 eV, is probably set by d or f levels. It would then be false for the other transitions, and this spectrum far from the real one.", "Every transition is moved up by 1.11 eV, which makes the least direct gap 3.60 eV, as in HSE06. The band gap in HSE06 is 3.42 eV, and without phonons nothing is absorbed between the two.", "The transition across r²SCAN+U+rVV10's least direct gap, at the zone-boundary point k = (0, 1, 0), is weak: its Kane energy 2|p|²/m is 0.03 eV, as a mean over polarisations. The first transition at that point whose mean Kane energy is 1 eV or more lies 2.98 eV higher.", "The polarisations' onsets lie close together: their spread, from where one reaches 1 per μm to where all do, is 0.03 eV.", "Up to 11 eV, the mean ε₂, smoothed by 0.1 eV, has peaks of 3.8 at 3.9 eV, 5.1 at 6.2 eV, 3.1 at 7.2 eV and 3.9 at 8.1 eV.", "If this gap lies between the filled and the empty d levels of Co, HSE06 may overstate it, since in pyrite it sets such levels over 1 eV farther apart than GW does (Zhang and Jiang, 2021, Front. Chem. 9, 747972). The onsets would then be too high, and the index too low."], "on_the_method": {"known_error": "In our test on pyrite, in which so large a shift was set by d levels, this method put the edge of absorption over 1 eV too high."}}, "run_times": {"this_property": ["HSE06 single point with band energies (8 atoms, 63 k-points, bands at 6 k-points): 22 s on 16 vCPUs (Intel Xeon).", "r²SCAN+U+rVV10 single point with independent-particle optics (8 atoms, 6×6×6 k-mesh, 80 bands, k·p interpolation between the k-points): 1.8 min on 4 vCPUs (Intel Xeon).", "r²SCAN+U+rVV10 single point with independent-particle optics (8 atoms, 6×6×6 k-mesh, 1 k-point for the optics, 25 empty bands): 75 s on 4 vCPUs (Intel Xeon).", "Together these used 18 vCPU-minutes."]}}